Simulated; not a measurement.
{"formula": "GaS", "space_group": "P6_3/mmc", "property": "relaxed structure and ground state", "method": {"name": "OFR2", "program": "VASP 6.6.1", "in_general": "The crystal is relaxed with density functional theory in VASP, a plane-wave PAW code, using OFR2, a meta-GGA functional that takes the density's Laplacian in place of the orbitals' kinetic energy, with spin. DFT starts from a learned potential's guess (PET-MAD or PET-OMat) where that lies near the starting structure, and from the starting structure too where the guess goes far. A few collinear magnetic orders are tried wherever a moment survives, and the relaxation keeps the starting symmetry unless such an order lowers it. All this is at 0 K, for perfectly ordered crystals, without zero-point energy, spin–orbit coupling, a Hubbard U or long-range dispersion forces. VASP gives the energies, forces and stresses, and our own optimiser moves the atoms and the cell, with the stress corrected for the finite cutoff. In our tests 14 of 17 magnets with up to four atoms gave a result, for 4 to 38 core-hours each, and most larger ones hadn't after three hours on 16 CPUs. Its stress missed its energy's slope by enough to move the volumes of elemental H, Mn and Fe by 4 to 5%, and its forces on Zr were noisy by up to 0.08 eV/Å. Two elements that it doesn't take here converged in it to energies that seem too low by over 0.1 eV per atom, and a compound could do the same.", "caveats": ["In our tests this functional took one or more elements, which it isn't run on, to energies that seem too low by over 0.1 eV per atom. A compound could do the same."]}, "values": {"volume_Å3_per_atom": 21.98, "density_g_per_cm3": 3.85, "formation_energy_eV_per_atom": -0.708, "band_gap_eV": 1.89, "least_direct_gap_eV": 2.08, "magnetic_order": "none"}, "structure": {"cell": {"a": 3.574, "c": 15.896}, "sites": [["Ga", "4f", "1/3", "2/3", 0.1736], ["S", "4f", "1/3", "2/3", 0.6053]], "relaxed_in": "OFR2", "starting_structure": "a measured one from the Crystallography Open Database", "before_relaxation": {"space_group": "P6_3/mmc", "cell": {"a": 3.585, "c": 15.5}, "sites": [["Ga", "4f", "1/3", "2/3", 0.17], ["S", "4f", "1/3", "2/3", 0.6]]}}, "measured": ["Measured at an unlisted temperature: a = 3.585 Å and c = 15.500 Å (Wyckoff, Crystal Structures, volume 1, 1963; COD 9008966). The relaxed volume is 1.9% larger. In the measured cell, the relaxed fractional coordinates put every atom within 0.09 Å of its measured place."], "notes_on_the_results": {"notes": ["Relaxed GaS: space group P6_3/mmc, 8 atoms in the primitive cell, 21.98 Å³ per atom, 3.85 g/cm³", "Neighbours: Ga has 3 S at 2.33 Å and 1 Ga at 2.43 Å [GaS₃, with angles of 100°]. S has 3 Ga at 2.33 Å.", "The strongest bonds, judged by their lengths, form layers, and the shortest contact between those is S–S at 3.93 Å.", "Formation energy: −0.708 eV per atom, from α-Ga (space group Cmce) and orthorhombic S₈ (space group Fddd).", "Magnetism: no moments survive from a start with parallel spins.", "Band gap (OFR2): 1.89 eV, indirect, from Γ to M. The least direct gap is 2.08 eV, at Γ."]}, "run_times": {"this_calculation": ["VASP, OFR2 single point (8 atoms, 50 k-points, spin-polarised, light settings): 72 s on 4 vCPUs (AMD EPYC).", "The learned potential PET-OMat, finite-difference Hessian to precondition DFT's relaxation, 2 runs (8 atoms): 8 to 9 s each on 4 vCPUs.", "VASP, OFR2 relaxation (8 atoms, 50 k-points, 4 steps): 5.7 min on 4 vCPUs (AMD EPYC).", "VASP, OFR2 relaxation (8 atoms, 162 k-points, 3 steps): 2.8 min on 16 vCPUs (AMD EPYC).", "VASP, OFR2 single point with band energies (8 atoms, 98 k-points, bands at 61 k-points): 3.5 min on 4 vCPUs (AMD EPYC).", "Together these used 87 vCPU-minutes."]}}